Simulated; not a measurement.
{"formula": "Ag2CdGeS4", "space_group": "Pmn2_1", "property": "point defect", "of": {"defect": "Cd on Ag's site"}, "method": {"name": "r²SCAN supercell at one k-point, searched from several starting structures in PBEsol, corrected for its size, and set against HSE06's band edges", "program": "VASP 6.6.1, with our DFT code for the band edges and the permittivity, and pydefect 0.10.1 for the correction", "known_error": "This sort of defect wasn't checked systematically, but donors' levels deeper than 0.1 eV were 0.4 eV from measured ones on average, and anion vacancies' 0.6 eV; formation energies were 0.5 eV off for Schottky and Frenkel pairs, nearly all in halides, and a like calculation of neutral oxygen vacancies was 0.8 eV off."}, "notes": ["Charges from +1 to −1 were calculated, in a supercell of 48 atoms whose images lie 9.7 Å apart. There, at one mean-value k-point, away from Γ, VASP relaxed ten defect structures with PBEsol, and then, with r²SCAN, the best at each charge that the defect held. A relaxation stops, often at its first step in the second functional, once it is predicted to gain under 4 meV more in the first or 8 meV in the second, and that gain is counted. One that runs out of steps may have up to 50 meV left. The size correction (after Kumagai and Oba) uses a static permittivity of 8.6 to 9.6 by axis.", "A DX centre isn't ruled out, since the search has missed that deep state of charge −1 in other such donors. Only the nearest neighbours are listed, so longer bonds may be left out.", "The remaining notes are on the crystal's structure and ground state.", "r²SCAN puts Cu's and Ag's filled d levels too high, so such a compound's gap is typically 0.6 to 1.1 eV too narrow, and can close."], "caution": "Some of these results are doubtful; see the notes after them.", "structure": {"cell": {"a": 7.79, "b": 7.096, "c": 6.656}, "sites": [["Ag", "4b", 0.242, 0.1725, 0], ["Cd", "2a", 0, 0.3583, 0.4812], ["Ge", "2a", 0, 0.6734, 0.9847], ["S", "2a", 0, 0.3809, 0.8657], ["S", "2a", 0, 0.68, 0.319], ["S", "4b", 0.2317, 0.8308, 0.8778]], "relaxed_in": "r²SCAN", "starting_structure": "a calculated one from the Materials Project"}, "values": {"host_band_gap_eV": 1.76, "stable_charges": [1, 0], "further_charges_may_be_stable": true, "transition_levels": [{"charges": "+1/0", "above_valence_band_eV": 1.73, "below_conduction_band_eV": 0.03, "kind": "shallow donor"}], "formation_energy_with_fermi_level_at_valence_band_top_eV": {"+1": -0.76, "0": 0.97, "-1": 3.12}, "formation_energy_with_fermi_level_in_mid_gap_eV": 0.12, "growth_for_these_energies": {"favours_the_defect": "most", "chemical_potentials_from_elements_at_0_K_eV": {"Cd": -1.0, "Ag": -0.04}, "in_equilibrium_with": ["elemental Ge", "solid CdS from the Materials Project", "solid Cd₂GeS₄ (structure by analogy)"]}, "opposite_growth": {"chemical_potentials_from_elements_at_0_K_eV": {"Cd": -1.78, "Ag": -0.28}, "in_equilibrium_with": ["elemental S", "solid Ag₁₀Ge₃S₁₁ (structure by analogy)", "solid Ag₂GeS₃ from the Materials Project"], "adds_to_formation_energy_eV": 0.54}}, "ground_state": {"method": "r²SCAN", "program": "our DFT code", "energy_above_hull_meV_per_atom": 0, "magnetic_order": "none"}, "notes_on_the_results": {"notes": ["Aligned by the mean electrostatic potential, HSE06's valence-band top lies 0.47 eV below r²SCAN's, and its conduction-band bottom 0.22 eV above r²SCAN's, whose gap is 1.07 eV with the supercell's settings. Unless it is said below, a deep level stays put while those edges move, so its depth changes by that edge's shift.", "The level (+1/0) is shallow: no deeper state of its electron was found by a search that began in PBEsol, and a hydrogen-like model with a calculated band mass of 0.18 free-electron masses binds it by roughly 0.029 eV. No negative state was found to be stable in the gap (though the crossing (+1/−1) lies only 0.18 eV inside the conduction band).", "At a charge of +1, it has 4 S at 2.55 Å, where Ag had 4 S at 2.52 to 2.57 Å.", "At a charge of −1 it or the atoms near it can rearrange, but the best such structure that was found misses being stable by 0.39 eV where it comes nearest: it has 4 S at 2.43 to 2.62 Å, where Ag had 4 S at 2.52 to 2.57 Å, and lies 0.3 Å off the site, and 2 S atoms have moved 0.6 to 0.8 Å off their sites.", "With the Fermi level less than 0.76 eV above the valence-band top its energy is below zero, so it would form until it had pushed the Fermi level back.", "Another form of this crystal is 3 meV per atom lower, so this one may be unstable to a distortion that this supercell can't hold."]}, "run_times": {"this_property": ["Our DFT code, r²SCAN single point (16 atoms, 36 k-points): 12 s on 4 vCPUs (AMD EPYC).", "Our DFT code, HSE06 single point (16 atoms, 54 k-points): 1.9 min on 16 vCPUs (AMD EPYC).", "Our DFT code, r²SCAN single point with band energies (16 atoms, 54 k-points, bands at 4 k-points): 22 s on 4 vCPUs (AMD EPYC).", "Our DFT code, r²SCAN DFPT Γ-point phonons, permittivity and Born charges with their ground state (16 atoms, 72 k-points, 294-point k-mesh for the density and further k-points of its own for the field's response): 6.5 min on 16 vCPUs (Intel Xeon).", "pydefect, finite-size charge corrections, 13 runs: 2 to 3 s each on 4 vCPUs, summing to 27 s.", "Its runs, timed or not, include those on the perfect crystal, and any on an element, but not those behind its hull of competing phases."]}}